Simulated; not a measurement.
{"formula": "Na4CdU3N8", "space_group": "R-3m", "property": "band gap", "method": {"name": "HSE06, without phonons or spin–orbit coupling, but for the values that name the coupling", "program": "dft", "known_error": "In our three tests on gaps that end in an empty f level, HSE06 without spin–orbit coupling lay 0 to 1.1 eV above the measured optical gap."}, "notes": ["Whether the gap is direct is left open, since the calculated cell is nearly 4 copies of a smaller one, whose bands it folds together.", "The change that spin–orbit coupling makes to the gap is from HSE06 made self-consistent with it.", "The remaining notes are on the crystal's structure and ground state.", "One of its competing phases is an azide, and r²SCAN makes azides too stable beside N₂. So an azide can seem stable though the real one would release energy by giving off N₂.", "In our tests against measurement, r²SCAN bound U₂N₃ too strongly, by 0.12 to 0.15 eV per atom, though it had UN's formation energy right."], "structure": {"cell": {"a": 6.901, "c": 16.82}, "sites": [["Na", "3a", 0, 0, 0], ["Na", "9e", 0.5, 0, 0], ["Cd", "3b", 0, 0, 0.5], ["U", "9d", 0.5, 0, 0.5], ["N", "6c", 0, 0, 0.23], ["N", "18h", 0.1482, 0.8518, 0.1037]], "relaxed_in": "r²SCAN", "starting_structure": "a calculated one from the Alexandria database"}, "values": {"band_gap_eV": 2.27, "gap_type": null, "least_direct_gap_eV": null, "band_gap_with_spin_orbit_eV": 1.93}, "ground_state": {"method": "r²SCAN", "program": "dft", "energy_above_hull_meV_per_atom": 27, "band_gap_eV": 1.1, "band_gap_with_spin_orbit_eV": 0.89, "magnetic_order": "none"}, "run_times": {"this_property": ["HSE06 single point (16 atoms, 4×4×4 k-mesh): 46 s on 16 vCPUs (Intel Xeon).", "HSE06 single point with band energies (16 atoms, 16 k-points, bands at 1 k-point): 14 s on 16 vCPUs (AMD EPYC).", "HSE06+SOC single point with band energies (16 atoms, 16 k-points, bands at 1 k-point): 72 s on 16 vCPUs (AMD EPYC).", "Together these used 35 vCPU-minutes."]}}